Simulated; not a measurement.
{"formula": "CsRbKI3", "space_group": "P2_1/m", "property": "orbital make-up of the electronic states", "method": {"name": "r²SCAN+rVV10, with Löwdin's projections of the states", "program": "our DFT code", "known_error": "In our tests on 61 crystals, our DFT code and VASP agreed within 0.05 eV on a centre and 1 point on a share nine times in ten, but another choice of orbitals often changes a share by 10 to 60% of itself, and typically moves a centre by 0.1 eV, or by 0.3 for an early metal's d and 0.7 for a metal's p."}, "notes": ["Our DFT code projects the states on free atoms' orbitals, made orthogonal by Löwdin's method, and our own script averages over energy, so counts and shares are approximate.", "A shell's centre is the mean energy of the middle 80% of its filled states, over all its element's atoms, and its marks are the means around their 10% and 90% points. Its count includes its share of the bonds, so a formally empty shell has one too.", "Energies are from the valence-band top, and states are counted down to −17 eV. A shell may have gaps between its marks, so its centre is a mean and needn't be a level. Weight in a distant band can pull a mark far out, and the centre too.", "The shares of the highest filled and the lowest empty state are means over any states that are degenerate with them. Those within 0.3 eV can differ, since a flatter band nearby can outweigh that state.", "The empty d shell of Cs isn't projected on, so the other atoms' shares take in part of that weight.", "These states are calculated without spin–orbit coupling, which would split Cs 5p, I 5p and Rb 4p.", "The remaining notes are on the crystal's structure and ground state.", "The gap of a halide in r²SCAN+rVV10 is typically 25 to 35% too narrow, by our tests.", "With spin–orbit coupling a gap in r²SCAN+rVV10 is usually too narrow, so it needn't be nearer the real one than the gap without."], "caution": "Some of these results are doubtful; see the notes after them.", "structure": {"cell": {"a": 9.038, "b": 4.986, "c": 13.604, "beta": 102.91}, "sites": [["Cs", "2e", 0.1466, 0.25, 0.1918], ["Rb", "2e", 0.7355, 0.25, 0.4505], ["K", "2e", 0.3746, 0.25, 0.8594], ["I", "2e", 0.057, 0.25, 0.666], ["I", "2e", 0.552, 0.25, 0.6619], ["I", "2e", 0.7476, 0.25, 0.005]], "relaxed_in": "r²SCAN+rVV10", "starting_structure": "a calculated one from the Alexandria database"}, "values": {"filled_shells": {"Cs 5p": {"electrons_per_atom": 6.0, "centre_eV": -7.12, "lower_mark_eV": -7.2, "upper_mark_eV": -7.1}, "Rb 4p": {"electrons_per_atom": 6.0, "centre_eV": -9.65, "lower_mark_eV": -9.8, "upper_mark_eV": -9.6}, "K 3p": {"electrons_per_atom": 6.0, "centre_eV": -12.71, "lower_mark_eV": -12.8, "upper_mark_eV": -12.7}, "I 5p": {"electrons_per_atom": 5.8, "centre_eV": -0.69, "lower_mark_eV": -1.2, "upper_mark_eV": -0.3}}, "shares_within_0.3_eV_of_the_valence_band_top_percent": {"I 5p": 98, "the rest": 2}, "shares_within_0.3_eV_of_the_conduction_band_bottom_percent": {"I 5p": 3, "the rest": 97}, "shares_of_the_highest_filled_state_percent": {"I 5p": 99, "the rest": 1}, "shares_of_the_lowest_empty_state_percent": {"I 5p": 1, "the rest": 99}}, "ground_state": {"method": "r²SCAN+rVV10", "program": "our DFT code", "energy_above_hull_meV_per_atom": 43, "magnetic_order": "none"}, "notes_on_the_results": {"notes": ["The highest energy at which Cs 5p holds most of the states is −7.01 eV, and the next band begins 5.50 eV above that. The highest energy at which Rb 4p holds most of the states is −9.46 eV, and the next band begins 2.25 eV above that. The highest energy at which K 3p holds most of the states is −12.66 eV, and the next band begins 1.65 eV above that.", "The rest of the states lies in shells that aren't named, such as most elements' outer s, or in no orbital, as between the atoms. At the conduction-band bottom it is so large that the named shells are a poor description. Most metals' empty p shells aren't projected on, so their neighbours' counts and shares take in part of that weight."]}, "run_times": {"this_property": ["Our DFT code, r²SCAN+rVV10 single point with density of states (12 atoms, 45 k-points, 385-point k-mesh for the density of states): 83 s on 16 vCPUs (Intel Xeon)."]}}